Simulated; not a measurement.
{"title": "Infrared bands before and after a step. B₂H₆(g) → BH₃* + BH₃(g), at two neighbouring top atoms (bare Si and bare Si) on otherwise H-covered Si(111)", "sort": "dissociative adsorption", "process": "epitaxy on Si from the vapour, or its doping, pretreatment or contamination", "equation": "B₂H₆(g) → BH₃* + BH₃(g)", "surface": "H-covered Si(111): unreconstructed. Each dangling bond bears H, except at the reacting site. The site is two neighbouring top atoms (Si and Si), which are bare. What it costs to uncover a site isn't counted. In the equation, * marks a group on the surface.", "molecules": ["diborane"], "series": [{"series": "dissociative adsorption, as the face changes (reaction: B₂H₆(g) → BH₃* + BH₃(g); crystal: Si; cover of the other sites: H)", "what_changes": "the face", "here": "(111), at two neighbouring top atoms (bare Si and bare Si)"}, {"series": "dissociative adsorption, as the reaction changes (crystal: Si; face: (111); cover of the other sites: H; at two neighbouring top atoms (bare Si and bare Si))", "what_changes": "the reaction", "here": "B₂H₆(g) → BH₃* + BH₃(g)"}], "method": {"structures": "The slab has 8 atomic layers, and was built at the bulk's r²SCAN+rVV10 lattice constants. Its lowest two layers are held, as is the underside's ending of H. The top's reconstruction and cover were chosen, and weren't tested against others. A learned potential (or in a few steps a rule) proposed the step's product, and r²SCAN+rVV10 in our DFT code relaxed it and the surface before the step. Lower forms may exist. The periodic cell is 11.53 by 11.53 Å at 120°, with about 10 Å of vacuum along z. For this record each method relaxed all but the 27 held atoms again, in that same cell, by our quasi-Newton optimiser on VASP's forces, to 0.015 eV/Å unless a doubt says otherwise.", "dft": "Plane-wave PAW DFT in VASP 6.6.1, with a cutoff of 520 eV, a 2×2 mesh of k-points shifted from Γ by 0.5 and 0.5 of a step, Gaussian smearing of 0.02 eV, a dipole correction, and no spin unless a note says so. A value is r²SCAN+rVV10's unless it names another method.", "vibrations": "Each method's force constants are from central differences of its forces, at ±0.03 Å, or ±0.015 Å for an H on C, N, O, F or another H. Only the atoms whose positions are listed move: the added and the reacting groups, some other groups whose bond to H the step stretches, shortens or turns, and some of the atoms that hold them. The others are held in place, and atoms that a translation of the slab relates share their constants.", "bands": "A band gathers nearby modes with one assignment, and gives their summed intensity and their mean wavenumber, weighted by the intensities of r²SCAN+rVV10's modes. Another method's modes, and those with every moving H replaced by D, are matched by overlap, and left out where that is poor. Modes under 300 cm⁻¹ aren't given, nor the slab's own, nor most that are dark because like groups move out of phase. A band's coupling is the kinetic energy that the held neighbours would have as free masses, as a share of its own. It's stated from 4%, where the band is less sure, and the band is left out from 8%, or from 30% for a ligand's own motion. Some that are given still lie among the slab's own phonons, and would mix with them.", "assignments": "Our code makes the assignments, by each bond's share of the potential energy and the bends' kinetic energies. Shares are rough for bends, and for bonds in a ring or a bridge, so a name with a share under half is unsure too. “On” lists a group's bonded neighbours, and a dash says nothing of a bond's order. Symmetric and antisymmetric compare a bridge's bonds to like atoms, and otherwise the like bonds of the atom that is named first. A force constant is the Cartesian one between the bond's two atoms, along the bond, and not a valence one.", "intensities": "An intensity is the usual double-harmonic one, per mole of cells, for only the named directions of the field. The normal one is from the slope of the whole cell's dipole, so it includes the slab's screening, and is that for a field in the vacuum. That slope is found from the forces in fields of ±0.1 V/Å. No in-plane one is given for a structure with spin, a gap under 0.5 eV or Born charges that failed our checks, where a band that looks weak may be strong for a field along the surface.", "anharmonicity": "“With anharmonicity” is an estimate for stretches of H, which takes each bond as a Morse oscillator whose exponent is from DFT's forces at ±0.06 Å, with one exponent for all of a carbon's H. It's rough for hydrogen-bonded groups."}, "known_errors": ["Against 31 measured bands of groups on semiconductors, r²SCAN+rVV10's wavenumbers (with anharmonicity for stretches of H, and otherwise harmonic) are a median 0.6% off, or 12 cm⁻¹, with 12 too high. 30 are within 6%, and the worst is 7% off. Of 23 differences of 20 cm⁻¹ or more between like bands, 23 have the right sign, and their median error is 30%. That passed our marks, which were a median of 2.5%, nine in ten within 6%, four signs in five, and differences to 50%.", "Intensities weren't checked on surfaces. In 21 measured bands of 8 small gases, r²SCAN+rVV10's are a median 18% off, and lie between 0.7 and 1.6 times the measured ones, which are themselves unsure by 10 to 20%.", "On 10 structures, letting one more shell of atoms move moved the bands above 1200 cm⁻¹ by a median of under 0.1% (at most 0.9%), and moved or split the lower ones by a median 0.7% (at most 7.4%). The former's intensities of over 10 km/mol changed by a median of under 1% (at most 87%).", "On 10 structures, a cutoff of 800 eV with finer grids (or on a metal a finer k-mesh and semicore shells) moved the bands above 1200 cm⁻¹ by a median 0.4% (at most 0.9%), and moved or split the lower ones by a median 0.2% (at most 2.1%). The former's intensities of over 10 km/mol changed by a median 3% (at most 25%).", "Wavenumbers are unscaled, and are for this one structure at rest, with its periodic images moving in phase. Overtones, Fermi resonances, line widths, temperature, other conformers and sites, and coupling to groups that are held are all left out."], "before_the_step": {"moving_atoms": "Si₂H₂", "modes_given": "6 of 12", "bands": [{"assignment": "Si–H stretch of SiH on three Si", "at": "Si2 Si4", "modes": 2, "harmonic_per_cm": {"r²SCAN+rVV10": 2148, "rev-vdW-DF2": 2072, "PBEsol": 2090}, "with_anharmonicity_per_cm": 2069, "harmonic_with_D_per_cm": 1545, "bond_Å": {"r²SCAN+rVV10": 1.495, "rev-vdW-DF2": 1.508, "PBEsol": 1.508}, "force_constant_eV_per_Å2": 15.9}, {"assignment": "bend of SiH on three Si", "at": "Si2 Si4", "modes": 4, "harmonic_per_cm": {"r²SCAN+rVV10": 629, "rev-vdW-DF2": 602, "PBEsol": 590}, "harmonic_with_D_per_cm": 469, "normal_intensity_km_per_mol": {"r²SCAN+rVV10": 0.0, "rev-vdW-DF2": 0.0, "PBEsol": 0.0}}], "agreement": "rev-vdW-DF2's wavenumbers lie a mean 3.9% below r²SCAN+rVV10's. PBEsol's wavenumbers lie a mean 4.5% below r²SCAN+rVV10's.", "positions_Å": "Si2 3.86 2.21 16.42; Si4 9.61 5.55 16.41; H82 3.87 2.21 17.91; H84 9.60 5.55 17.91"}, "after_the_step": {"moving_atoms": "BSi₃H₅", "modes_given": "15 of 27", "bands": [{"assignment": "antisymmetric B–H stretch of BH₃ on Si", "at": "B89", "modes": 1, "harmonic_per_cm": {"r²SCAN+rVV10": 2501, "rev-vdW-DF2": 2448}, "with_anharmonicity_per_cm": 2397, "harmonic_with_D_per_cm": 1863, "normal_intensity_km_per_mol": {"r²SCAN+rVV10": 2.7, "rev-vdW-DF2": 2.1}, "bond_Å": {"r²SCAN+rVV10": 1.209, "rev-vdW-DF2": 1.216}, "force_constant_eV_per_Å2": 19.3}, {"assignment": "B–H stretch of BH₃ on Si", "at": "B89", "modes": 1, "harmonic_per_cm": {"r²SCAN+rVV10": 2450, "rev-vdW-DF2": 2397}, "with_anharmonicity_per_cm": 2345, "harmonic_with_D_per_cm": 1786, "normal_intensity_km_per_mol": {"r²SCAN+rVV10": 43, "rev-vdW-DF2": 39}, "bond_Å": {"r²SCAN+rVV10": 1.209, "rev-vdW-DF2": 1.217}, "force_constant_eV_per_Å2": 19.2}, {"assignment": "B–H stretch of BH₃ on Si", "at": "B89", "modes": 1, "harmonic_per_cm": {"r²SCAN+rVV10": 2235, "rev-vdW-DF2": 2177}, "with_anharmonicity_per_cm": 2114, "harmonic_with_D_per_cm": 1622, "bond_Å": {"r²SCAN+rVV10": 1.237, "rev-vdW-DF2": 1.245}, "force_constant_eV_per_Å2": 15.2}, {"assignment": "Si–H stretch of SiH on three Si", "at": "Si2 Si4", "modes": 2, "harmonic_per_cm": {"r²SCAN+rVV10": 2177, "rev-vdW-DF2": 2098}, "with_anharmonicity_per_cm": 2098, "harmonic_with_D_per_cm": 1565, "bond_Å": {"r²SCAN+rVV10": 1.49, "rev-vdW-DF2": 1.504}, "force_constant_eV_per_Å2": 16.3}, {"assignment": "antisymmetric deformation of BH₃ on Si", "at": "B89", "modes": 1, "harmonic_per_cm": {"r²SCAN+rVV10": 1115, "rev-vdW-DF2": 1084}, "harmonic_with_D_per_cm": 812, "normal_intensity_km_per_mol": {"r²SCAN+rVV10": 0.0, "rev-vdW-DF2": 0.1}}, {"assignment": "antisymmetric deformation of BH₃ on Si", "at": "B89", "modes": 1, "harmonic_per_cm": {"r²SCAN+rVV10": 1053, "rev-vdW-DF2": 1018}, "harmonic_with_D_per_cm": 768}, {"assignment": "umbrella of BH₃ on Si", "at": "B89", "modes": 1, "harmonic_per_cm": {"r²SCAN+rVV10": 942, "rev-vdW-DF2": 912}, "harmonic_with_D_per_cm": 726}, {"assignment": "bend of SiH on three Si", "at": "Si2 Si4", "modes": 4, "harmonic_per_cm": {"r²SCAN+rVV10": 620, "rev-vdW-DF2": 598}, "range_per_cm": [614, 628], "harmonic_with_D_per_cm": 462, "normal_intensity_km_per_mol": {"r²SCAN+rVV10": 0.1, "rev-vdW-DF2": 0.2}}, {"assignment": "rock of BH₃ on Si", "at": "B89", "modes": 2, "harmonic_per_cm": {"r²SCAN+rVV10": 585, "rev-vdW-DF2": 569}, "range_per_cm": [582, 601], "harmonic_with_D_per_cm": 451}, {"assignment": "Si–B stretch of BH₃ on Si", "at": "B89", "modes": 1, "harmonic_per_cm": {"r²SCAN+rVV10": 531, "rev-vdW-DF2": 521}, "harmonic_with_D_per_cm": 509, "bond_Å": {"r²SCAN+rVV10": 2.027, "rev-vdW-DF2": 2.036}, "force_constant_eV_per_Å2": 6.5}], "agreement": "rev-vdW-DF2's wavenumbers lie a mean 2.8% below r²SCAN+rVV10's, and it agrees on the order of 8 of 8 pairs of bands 20 to 200 cm⁻¹ apart.", "positions_Å": "Si2 3.86 2.21 16.40; Si4 -1.89 5.59 16.41; Si5 1.90 5.54 16.61; H82 3.84 2.21 17.89; H84 -1.93 5.55 17.90; B89 1.59 5.04 18.55; H92 1.30 6.03 19.18; H93 2.55 4.43 18.95; H94 0.63 4.30 18.31"}, "difference_spectrum": {"about": "r²SCAN+rVV10's harmonic spectrum of the moving groups alone, after the step less before, for a field along the normal, with Gaussian lines 20 cm⁻¹ wide at half height. These are its largest peaks above 1000 cm⁻¹ that come from the bands given, each as the km/mol of one line of the same height. A band that only shifts makes a loss beside a gain, though one of the two can be too low or too weak to be listed. Gases aren't included. Nor are any groups that were held, whose intensities can change by as much or more, as an adsorbate screens or turns them.", "peaks": [{"per_cm": 2501, "gain": 2.7, "mostly": "antisymmetric B–H stretch of BH₃ on Si"}, {"per_cm": 2450, "gain": 43, "mostly": "B–H stretch of BH₃ on Si"}, {"per_cm": 2235, "gain": 11, "mostly": "B–H stretch of BH₃ on Si"}, {"per_cm": 2177, "mostly": "Si–H stretch of SiH on three Si"}, {"per_cm": 2148, "mostly": "Si–H stretch of SiH on three Si"}, {"per_cm": 1053, "mostly": "antisymmetric deformation of BH₃ on Si"}]}, "notes": ["The runs before the step had spin. They started from the moments of our DFT code's search for the lowest electronic state, and r²SCAN+rVV10's held the total moment at 0 μB. No other state was tried in VASP.", "PBEsol gives no values after the step. It relaxed to another structure than r²SCAN+rVV10's, in which Si1–H94 formed.", "Each run's warm-up is at the atoms' fixed density, where VASP warns that the stress and forces aren't correct. Those forces aren't used."], "run_times": ["r²SCAN+rVV10 relaxation in VASP, after a rough warm-up in PBEsol, 2 runs (88 to 92 atoms): 595 to 733 s each on 32 vCPUs (AMD EPYC).", "r²SCAN+rVV10 force constants and dipole derivatives by finite differences in VASP, after a rough warm-up in PBEsol, 4 runs (88 to 92 atoms): 1,092 to 8,063 s each on 32 vCPUs (AMD EPYC, Intel Xeon).", "r²SCAN+rVV10 forces in two fields along the normal in VASP, after a rough warm-up in PBEsol, 2 runs (88 to 92 atoms): 560 to 896 s each on 32 vCPUs (AMD EPYC).", "rev-vdW-DF2 relaxation in VASP, after a rough warm-up in PBEsol, 2 runs (88 to 92 atoms): 743 to 995 s each on 16 vCPUs (AMD EPYC).", "rev-vdW-DF2 force constants and dipole derivatives by finite differences in VASP, after a rough warm-up in PBEsol, 3 runs (88 to 92 atoms): 3,775 to 6,673 s each on 16 vCPUs (AMD EPYC).", "rev-vdW-DF2 forces in two fields along the normal in VASP, after a rough warm-up in PBEsol, 2 runs (88 to 92 atoms): 834 to 881 s each on 16 vCPUs (AMD EPYC).", "PBEsol relaxation in VASP, after a rough warm-up in PBEsol, 2 runs (88 to 92 atoms): 525 to 2,783 s each on 16 vCPUs (AMD EPYC).", "PBEsol force constants and dipole derivatives by finite differences in VASP, after a rough warm-up in PBEsol, 3 runs (88 to 92 atoms): 2,552 to 2,848 s each on 16 vCPUs (AMD EPYC).", "PBEsol forces in two fields along the normal in VASP, after a rough warm-up in PBEsol, 2 runs (88 to 92 atoms): 424 to 652 s each on 16 vCPUs (AMD EPYC, Intel Xeon).", "PBEsol Born charges by perturbation theory in VASP, after a rough warm-up in PBEsol (92 atoms): 998 s on 16 vCPUs (Intel Xeon)."]}